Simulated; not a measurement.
{"formula": "PrNd2Pm3N6", "space_group": "C2/m", "property": "effective masses", "method": {"name": "r²SCAN without spin–orbit coupling or phonons, as the bare bands' conductivity masses, averaged over each edge's carriers at 300 K", "program": "Our DFT code and BoltzTraP2 26.3.1"}, "notes": ["A carrier's mass is the harmonic mean over directions.", "The distance to the next band is the least at one k-point, among the states within 0.1 eV of the edge.", "Real 4f levels, which are left out, can lie within the gap, and then take the place of a band edge.", "Coordinates of k are in the reciprocal axes of the conventional cell.", "The remaining notes are on the crystal's structure and ground state.", "Pr, Nd and Pm are calculated as trivalent, with their 4f electrons held in the core, so those moments and levels are left out. Their PAW files are pslibrary's, regenerated with an added f projector that was set by agreement with VASP."], "caution": "Some of these results are doubtful; see the notes after them.", "structure": {"cell": {"a": 15.839, "b": 3.634, "c": 7.268, "beta": 103.27}, "sites": [["Pr", "2a", 0, 0, 0], ["Nd", "4i", 0.3331, 0, 0.6661], ["Pm", "2c", 0, 0, 0.5], ["Pm", "4i", 0.3329, 0, 0.167], ["N", "4i", 0.1665, 0, 0.5847], ["N", "4i", 0.1681, 0, 0.0827], ["N", "4i", 0.4996, 0, 0.2534]], "relaxed_in": "r²SCAN", "starting_structure": "a calculated one from the Alexandria database"}, "values": {"electron_mass_mₑ": 0.12, "electron_density_of_states_mass_mₑ": 0.38, "effective_density_of_conduction_states_at_300_K_per_cm3": 5.8e+18, "conduction_bottom_at": "zone-boundary point k = (1, 0, 0)", "distance_to_the_next_conduction_band_eV": 1.13, "hole_mass_mₑ": 0.46, "hole_masses_by_direction_mₑ": {"at 2° from the normal to the bc plane": 0.47, "across that direction": 0.45}, "hole_density_of_states_mass_mₑ": 1.2, "effective_density_of_valence_states_at_300_K_per_cm3": 3.4e+19, "valence_top_at": "Γ", "distance_to_the_next_valence_band_eV": 0.0}, "ground_state": {"method": "r²SCAN", "program": "our DFT code", "energy_above_hull_meV_per_atom": 1, "magnetic_order_without_4f_moments": "none"}, "notes_on_the_results": {"notes": ["Three bands meet at the valence top, to within 5 meV.", "The gap of these bands, 0.13 eV, is well under HSE06's, 0.58, so a light band's mass is probably too light.", "The remaining notes are on the crystal's structure and ground state.", "In r²SCAN, a gap as narrow as this crystal's is often half the real one, or less."], "on_the_method": {"known_error": "These bands' gap is far from HSE06's, which our tests don't cover, and a light band's mass can then be off by a factor of two or more."}}, "run_times": {"this_property": ["Our DFT code, r²SCAN single point with band energies, 5 runs (12 atoms, 135 k-points): from 9 s (bands at 85 k-points) to 38 s (bands at 284 k-points) on 16 vCPUs (Intel Xeon), summing to 97 s.", "BoltzTraP2, band interpolation and Boltzmann transport (12 atoms, 8 bands, 608 irreducible k-points): 8 s on 4 vCPUs (AMD EPYC).", "Together these used 26 vCPU-minutes."]}}